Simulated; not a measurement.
{"formula": "EuZrS3", "space_group": "Pnma", "property": "relaxed structure and formation energy", "method": {"name": "r²SCAN", "program": "dft", "known_error": "On compounds other than oxides and halides in our tests, it missed measured formation enthalpies by 0.06 eV per atom and volumes by 1.6% on average. Its competing phases and elements may have used any of our builds. Put on one zero, their energies agreed within 0.13 meV per atom in nine of ten, but about one magnetic run in fifty ended in another state."}, "notes": ["A learned potential took the relaxation's first steps, and DFT finished it. No distortion of lower symmetry was looked for, except any that an order of spins or orbitals brings, so the crystal may be unstable against one.", "The hull is built from a list of measured and predicted phases of these elements, in the same method. Most of those were relaxed by a learned potential and then loosely by DFT, which in a few left the potential's cell as it was.", "In our tests the cohesive energies of 22 transition metals missed by 0.4 eV per atom on average, and a compound carries its elements' errors in proportion.", "A label such as S1 counts that element's sites, in the structure's order.", "r²SCAN can make the volume of a compound of divalent Eu 5% too small.", "r²SCAN can choose the wrong magnetic order in a metal."], "caution": "Some of these results are doubtful; see the notes after them.", "structure": {"cell": {"a": 8.501, "b": 3.81, "c": 13.685}, "sites": [["Eu", "4c", 0.0638, 0.25, 0.1805], ["Zr", "4c", 0.3243, 0.25, 0.9463], ["S", "4c", 0.2024, 0.25, 0.7826], ["S", "4c", 0.341, 0.25, 0.5202], ["S", "4c", 0.4882, 0.25, 0.1081]], "relaxed_in": "r²SCAN", "before_relaxation": {"source": "a measured one from the Crystallography Open Database", "space_group": "Pnma", "cell": {"a": 8.465, "b": 3.807, "c": 13.823}, "sites": [["Eu", "4c", 0.0668, 0.25, 0.1787], ["Zr", "4c", 0.3274, 0.25, 0.9426], ["S", "4c", 0.2049, 0.25, 0.7827], ["S", "4c", 0.3387, 0.25, 0.514], ["S", "4c", 0.4822, 0.25, 0.1074]]}}, "values": {"formation_energy_eV_per_atom": -2.095, "energy_above_hull_meV_per_atom": 0, "cohesive_energy_eV_per_atom": 5.44, "band_gap_eV": 0.0, "states_at_fermi_level_per_eV_per_atom": 0.45, "unenhanced_sommerfeld_coefficient_mJ_per_K2_per_mol_of_atoms": 1.05, "density_g_per_cm3": 5.09, "volume_Å3_per_atom": 22.16, "magnetic_order": "antiferromagnetic", "kind_of_order_is_decided_in_this_method": false, "net_moment_μB_per_formula_unit": 0.0, "dimensions_of_bonding": 3, "is_polar": false, "nearest_neighbours_Å": {"Zr–S": 2.47, "Eu–S": 2.96}, "neighbours": {"Eu": "9 S (8 at 2.96 to 3.34 and 1 at 3.74 Å) and 2 Eu at 3.81 Å", "Zr": "6 S at 2.47 to 2.62 Å [ZrS₆ octahedron, angles 85 to 97°]", "S1": "1 Zr at 2.47 Å and 4 Eu (2 at 3.00 and 2 at 3.09 Å)", "S2": "2 Zr at 2.57 Å (95° apart) and 3 Eu (2 at 3.02 and 1 at 3.34 Å)", "S3": "3 Zr (2 at 2.59 and 1 at 2.62 Å) and 2 Eu at 2.96 and 3.74 Å"}, "shortest_distances_of_other_pairs_Å": {"Zr–Zr": 3.81, "Eu–Zr": 3.9}, "lowest_mixture_of_other_formulas": [{"formula": "Eu5Zr3S12", "space_group": "P-62m", "share_of_atoms": 0.571, "formation_energy_eV_per_atom": -2.132, "structure_is_from": "the Materials Project"}, {"formula": "EuZr4S8", "space_group": "R-3m", "share_of_atoms": 0.371, "formation_energy_eV_per_atom": -1.947, "structure_is_by_analogy": true}, {"formula": "EuS", "space_group": "Fm-3m", "share_of_atoms": 0.057, "formation_energy_eV_per_atom": -2.456, "structure_is_from": "the Materials Project"}], "energy_above_that_mixture_meV_per_atom": -13}, "measured": ["Measured at an unlisted temperature: a = 8.465 Å, b = 3.807 Å and c = 13.823 Å (Guo et al., New Journal of Chemistry, 2016; COD 7055831). The relaxed volume is 0.5% smaller. In the measured cell, the relaxed fractional coordinates put every atom within 0.09 Å of its measured place.", "The measured optical gap is 1.09 eV, at an unstated temperature, by ultraviolet-visible-near-infrared spectroscopy, taken here to be of the form with space group Pnma (Guo et al., New Journal of Chemistry, 2016).", "Measured: volume 22.28 Å³/atom (296 K, diffraction)."], "notes_on_the_results": {"notes": ["The states at the Fermi level are averaged over about 0.1 eV. Its bands overlap so little that this average may be what gives it most of them, so they and the Sommerfeld coefficient are only rough.", "Through its 9 S, Eu shares faces with 4 Eu and 1 Zr, edges with 2 Eu and 4 Zr, and corners with 4 Eu and 5 Zr. Through its 6 S, Zr shares a face with 1 Eu, edges with 4 Eu and 4 Zr, and corners with 5 Eu.", "The formation energy is relative to distorted bcc Eu (antiferromagnetic in r²SCAN), ω-Zr (lower in r²SCAN than its usual form) and orthorhombic S₈.", "Another structure of this formula, one from the Materials Project in space group Pnma too, lies 1 meV per atom below the crystal, which counts as a tie, and its volume is about 4% larger.", "The magnetic order is undecided, since the lowest states are too close to rank with confidence.", "Any gap is under 0.05 eV, as the valence and conduction bands touch or nearly do. They are at most 0.02 eV apart. r²SCAN puts europium's filled 4f states too high, which often closes a gap. In that functional the crystal's electrons nearly fill whole bands, so the real one may well be a semiconductor."]}, "run_times": {"relaxation_and_ground_state": ["r²SCAN single point (20 atoms, 24 k-points, spin-polarised): 35 s on 4 vCPUs (AMD EPYC).", "r²SCAN single point, 15 runs (spin-polarised): from 15 s (20 atoms, 150 k-points, light settings) to 2.7 min (40 atoms, 75 k-points, light settings) on 16 vCPUs (AMD EPYC), summing to 12 min.", "r²SCAN relaxation (20 atoms, 84 k-points, spin-polarised, 6 steps): 40 s on 16 vCPUs (AMD EPYC).", "r²SCAN single point with band energies (20 atoms, 198 k-points, bands at 129 k-points, spin-polarised): 2.2 min on 16 vCPUs (AMD EPYC).", "Together these used 4.0 vCPU-hours."]}}